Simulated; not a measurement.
{"formula": "K2PtI6", "space_group": "P4/mnc", "property": "effective masses", "method": {"name": "r²SCAN+rVV10 without spin–orbit coupling or phonons, as the bare bands' conductivity masses, averaged over each edge's carriers at 300 K", "program": "The DFT code and BoltzTraP2 26.3.1", "known_error": "In our tests against HSE06 with spin–orbit coupling, r²SCAN's mean masses were 8% off for the electrons of 12 semiconductors and 13% off for the holes of nine, which were mostly too light."}, "notes": ["A carrier's mass is the harmonic mean over directions.", "The distance to the next band is the least at one k-point, among the states within 0.1 eV of the edge.", "Spin–orbit coupling on its heavy atoms can change the masses markedly.", "Spin–orbit coupling splits a degenerate valence top, and can make the holes' density-of-states mass lighter.", "The remaining notes are on the crystal's structure and ground state.", "With spin–orbit coupling a gap in r²SCAN+rVV10 is usually too narrow, so it needn't be nearer the real one than the gap without."], "caution": "The crystal's structure or ground state is in some doubt; see the notes after the results.", "values": {"electron_mass_mₑ": 0.74, "electron_masses_by_direction_mₑ": {"in the ab plane": 0.77, "along c": 0.69}, "electron_density_of_states_mass_mₑ": 1.3, "effective_density_of_conduction_states_at_300_K_per_cm3": 3.5e+19, "conduction_bottom_at": "M", "distance_to_the_next_conduction_band_eV": 0.0, "hole_mass_mₑ": 1.7, "hole_masses_by_direction_mₑ": {"in the ab plane": 1.3, "along c": 5.9}, "hole_density_of_states_mass_mₑ": 6.3, "effective_density_of_valence_states_at_300_K_per_cm3": 3.9e+20, "valence_top_at": "Γ", "distance_to_the_next_valence_band_eV": 0.0}, "structure": {"cell": {"a": 7.511, "c": 11.8}, "sites": [["K", "4d", 0, 0.5, 0.25], ["Pt", "2a", 0, 0, 0], ["I", "4e", 0, 0, 0.228], ["I", "8h", 0.196, 0.3007, 0]], "relaxed_in": "r²SCAN+rVV10", "starting_structure": "a measured one from the Crystallography Open Database"}, "ground_state": {"method": "r²SCAN+rVV10", "program": "dft", "energy_above_hull_meV_per_atom": 0, "magnetic_order": "none"}, "notes_on_the_results": {"notes": ["Two bands meet at the conduction bottom, to within 5 meV.", "Two bands meet at the valence top, to within 5 meV.", "The remaining notes are on the crystal's structure and ground state.", "Learned potentials relaxed some other structures of this formula and put them higher, and DFT didn't calculate them, so one may still be lower.", "The ground state's band edges weren't searched for again with spin–orbit coupling, so its gap with that may be too wide.", "In our tests on compounds of Rh, Ir, Pd, Pt or Au with oxygen or a halogen, so narrow a gap in r²SCAN+rVV10 was typically 45 to 65% narrower than HSE06's, which may itself be too wide."]}, "run_times": {"this_property": ["r²SCAN+rVV10 single point with band energies, 6 runs (18 atoms, 18 k-points): from 12 s (bands at 18 k-points) to 60 s (bands at 320 k-points) on 16 vCPUs (AMD EPYC), summing to 3.9 min.", "BoltzTraP2, band interpolation and Boltzmann transport (18 atoms, 12 bands, 597 irreducible k-points): 9 s on 4 vCPUs (AMD EPYC).", "Together these used 63 vCPU-minutes."]}}